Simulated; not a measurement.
{"formula": "Cs3KBr4", "space_group": "Cmmm", "property": "spin–orbit splittings at the band edges", "method": {"name": "r²SCAN with spin–orbit coupling", "program": "dft", "known_error": "In our tests on 11 semiconductors with no atom heavier than tellurium, r²SCAN's split-off energies were typically 5% under the measured ones (in Carrier and Wei, arXiv:cond-mat/0403409), while its gaps are usually too narrow, and its spin splittings have had only one test against measurement (Sakano et al., arXiv:1205.3005)."}, "notes": ["The bands, and so the gap, were made self-consistent with spin–orbit coupling, with no atom moved.", "The crystal has an inversion, which with time reversal keeps every level twofold, so no band's spins are split.", "The remaining notes are on the crystal's structure and ground state.", "The gap of a halide in r²SCAN+rVV10 is typically 25 to 35% too narrow, by our tests."], "structure": {"cell": {"a": 10.029, "b": 14.131, "c": 4.98}, "sites": [["Cs", "2a", 0, 0, 0], ["Cs", "4f", 0.25, 0.25, 0.5], ["K", "2b", 0.5, 0, 0], ["Br", "4h", 0.2682, 0, 0.5], ["Br", "4i", 0, 0.2603, 0]], "relaxed_in": "r²SCAN+rVV10", "starting_structure": "a calculated one from the Alexandria database"}, "values": {"r²SCAN_gap_without_the_coupling_eV": 4.91, "r²SCAN_gap_with_the_coupling_eV": 4.75, "valence_top_at": "Γ", "conduction_bottom_at": "Γ", "valence_spin_splitting_meV": 0, "valence_spin_splitting_coefficient_α_eV_Å": 0, "conduction_spin_splitting_meV": 0, "conduction_spin_splitting_coefficient_α_eV_Å": 0}, "ground_state": {"method": "r²SCAN+rVV10", "program": "dft", "energy_above_hull_meV_per_atom": 46, "magnetic_order": "none"}, "notes_on_the_results": {"notes": ["Without the coupling, neither edge is a threefold level that lies clear of the other bands, so no split-off energy is given."]}, "run_times": {"this_property": ["r²SCAN single point, 2 runs (8 atoms): 9 s (32 k-points) and 13 s (120 k-points) on 4 vCPUs (Intel Xeon).", "r²SCAN single point with band energies, 2 runs (8 atoms, 32 k-points): 10 s (bands at 8 k-points) and 18 s (bands at 45 k-points) on 4 vCPUs (Intel Xeon).", "r²SCAN+SOC single point with band energies (8 atoms, 32 k-points, with a search for the band edges over many further k-points): 6 s on 16 vCPUs (AMD EPYC).", "Together these used 4.9 vCPU-minutes."]}}